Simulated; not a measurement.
{"formula": "BiMn2O6", "space_group": "P-31m", "property": "band gap", "method": {"name": "HSE06, without phonons or spin–orbit coupling, but for the values that name the coupling", "program": "dft", "known_error": "In our tests on 44 magnetic insulators of 3d metals, HSE06 missed the measured gap, mostly an edge of absorption, by 0.7 eV on average, and was usually too wide."}, "notes": ["Whether the gap is direct is judged in the zone of the magnetic cell, which is twice as large as the crystal's primitive cell and folds its bands.", "HSE06 can hold up moments and open a false gap in a compound that is really a metal, as many with one d electron or a mixed valence are.", "That is with the moments along c, and is only an estimate, since a magnet's band edges may be other states in the two methods.", "The remaining notes are on the crystal's structure and ground state.", "r²SCAN+U can choose the wrong magnetic order, or give one to a crystal that really has none."], "caution": "The crystal's structure or ground state is in some doubt; see the notes after the results.", "structure": {"cell": {"a": 4.956, "c": 9.423}, "sites": [["Bi", "1a", 0, 0, 0], ["Bi", "1b", 0, 0, 0.5], ["Mn", "4h", "1/3", "2/3", 0.2579], ["O", "6k", 0.3538, 0, 0.3701], ["O", "6k", 0.3807, 0, 0.8508]], "relaxed_in": "r²SCAN+U (U = 1.7 eV on Mn)", "starting_structure": "a calculated one from the Alexandria database"}, "values": {"band_gap_eV": 0.96, "gap_type": "indirect", "least_direct_gap_eV": 1.53, "band_gap_with_spin_orbit_eV": 0.94, "sizes_of_the_largest_moments_within_atomic_spheres_μB": {"Mn": 2.58}}, "ground_state": {"method": "r²SCAN+U", "program": "dft", "energy_above_hull_meV_per_atom": 0, "band_gap_eV": 0.46, "band_gap_with_spin_orbit_eV": 0.45, "magnetic_order": "antiferromagnetic"}, "notes_on_the_results": {"notes": ["The gap with spin–orbit coupling is HSE06's, less the 0.02 eV that the coupling takes from the gap in r²SCAN+U on this structure.", "The coupling changes the ground state's gap by at most a third, and on average narrows its direct gaps by under a third of the least one, so the bands are taken not to be inverted by it.", "The remaining notes are on the crystal's structure and ground state.", "The crystal's relaxation began in space group P-31m with 9 atoms in the primitive cell, and didn't keep that symmetry.", "Against the structure on which the magnetic orders were first compared, the lowest one's relaxation shifts atoms by up to 0.12 Å.", "The ground state's band edges weren't searched for again with spin–orbit coupling, so its gap with that may be too wide."]}, "run_times": {"this_property": ["HSE06 single point with band energies, 2 runs (36 atoms, 48 k-points, bands at 4 k-points, spin-polarised): 2.1 to 2.2 min each on 32 vCPUs (AMD EPYC).", "PBEsol+U single point, 6 runs (36 atoms, 9 k-points, spin-polarised): 10 to 19 s each on 4 vCPUs (AMD EPYC), summing to 93 s.", "PBEsol+U search for the lowest filling of the orbitals (36 atoms, 9 k-points, spin-polarised, light settings): 8 s on 4 vCPUs (AMD EPYC).", "Together these used 2.4 vCPU-hours."]}}